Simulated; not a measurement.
{"formula": "Ni9Ge2S2", "space_group": "I-4m2", "property": "band gap", "method": {"name": "HSE06, without phonons or spin–orbit coupling", "program": "dft", "known_error": "In our tests HSE06 closed several narrow gaps, of up to 0.3 eV, and an optical one of 0.75 eV. A zero can also be false where the real crystal has a lower symmetry."}, "notes": ["The calculation keeps the crystal's symmetry, so it could miss a gap that needs orbitals or charges to order, or atoms to pair."], "structure": {"cell": {"a": 3.562, "c": 24.475}, "sites": [["Ni", "2a", 0, 0, 0], ["Ni", "4e", 0, 0, 0.1075], ["Ni", "4e", 0, 0, 0.2501], ["Ni", "4e", 0, 0, 0.3942], ["Ni", "4f", 0, 0.5, 0.1796], ["Ge", "4f", 0, 0.5, 0.6776], ["S", "4f", 0, 0.5, 0.0524]], "relaxed_in": "r²SCAN", "starting_structure": "a calculated one, made by putting other elements into a structure from the Materials Project or the Crystallography Open Database and relaxing it with the learned potential PET-OMat"}, "values": {"band_gap_eV": 0.0}, "ground_state": {"method": "r²SCAN", "program": "dft", "energy_above_hull_meV_per_atom": 15, "band_gap_eV": 0.0, "magnetic_order": "none"}, "run_times": {"this_property": ["HSE06 single point with band energies (13 atoms, 144 k-points, bands at 7 k-points): 95 s on 16 vCPUs (AMD EPYC).", "HSE06 single point (13 atoms, 144 k-points): 45 s on 16 vCPUs (AMD EPYC).", "Together these used 37 vCPU-minutes."]}}